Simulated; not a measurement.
{"formula": "C10H6Cl6CoN2", "space_group": "P-4b2", "property": "effective masses", "method": {"name": "r²SCAN+rVV10 without spin–orbit coupling or phonons, as the bare bands' conductivity masses, averaged over each edge's carriers at 300 K", "program": "The DFT code and BoltzTraP2 26.3.1", "known_error": "We have no test on magnets or on bands as narrow as its electrons' and holes', whose masses depend strongly on the functional, and whose real carriers often hop as small polarons."}, "notes": ["A carrier's mass is the harmonic mean over directions.", "The distance to the next band is the least at one k-point, among the states within 0.1 eV of the edge.", "The masses are averaged over magnetic domains.", "The moments are held in their order, which a real crystal may have lost at 300 K. Another order, even of nearly the same energy, can halve or double a heavy mass.", "Values are capped at 50 mₑ. A heavier mass is only rough, and the interpolation's noise can make it far too light.", "The remaining notes are on the crystal's structure and ground state.", "Without a U, the gap in r²SCAN+rVV10 of a compound with moments on an open d shell can be several times too narrow.", "r²SCAN+rVV10 can choose the wrong magnetic order, or give one to a crystal that really has none."], "caution": "Some of these results are doubtful; see the notes after them.", "values": {"electron_mass_mₑ": "over 50", "electron_masses_by_direction_mₑ": {"in the ab plane": "over 50", "along c": "over 50"}, "electron_density_of_states_mass_mₑ": 19, "effective_density_of_conduction_states_at_300_K_per_cm3": 2.1e+21, "distance_to_the_next_conduction_band_of_its_spin_eV": 0.0, "hole_mass_mₑ": 30, "hole_masses_by_direction_mₑ": {"in the ab plane": "over 50", "along c": 10}, "hole_density_of_states_mass_mₑ": 15, "effective_density_of_valence_states_at_300_K_per_cm3": 1.5e+21, "distance_to_the_next_valence_band_of_its_spin_eV": 0.0}, "structure": {"cell": {"a": 13.591, "c": 3.597}, "sites": [["Co", "2c", 0, 0.5, 0], ["C", "4g", 0.243, 0.743, 0], ["C", "8i", 0.0901, 0.296, 0.1025], ["C", "8i", 0.1614, 0.223, 0.1103], ["N", "4g", 0.3882, 0.8882, 0], ["H", "4g", 0.1867, 0.6867, 0], ["H", "8i", 0.015, 0.281, 0.1841], ["Cl", "4h", 0.0861, 0.5861, 0.5], ["Cl", "8i", 0.1066, 0.87, 0.7389]], "relaxed_in": "r²SCAN+rVV10", "starting_structure": "a measured one from the Crystallography Open Database"}, "ground_state": {"method": "r²SCAN+rVV10", "program": "dft", "energy_above_hull_meV_per_atom": 232, "magnetic_order": "antiferromagnetic"}, "notes_on_the_results": {"notes": ["Electrons: 2700 mₑ in the ab plane and 120 along c, with a harmonic mean of 320. Their density-of-states mass, with all bands and valleys, is 18.9 mₑ. Two bands of one spin meet at the edge.", "Holes: 520 mₑ in the ab plane and 10.2 along c, with a harmonic mean of 29.6. Their density-of-states mass, with all bands and valleys, is 15.3 mₑ. At the edge's own wavevector, the next band of its spin lies 0.02 eV lower. Among the states within 0.1 eV of the edge, that vertical distance falls to zero.", "The gap of these bands, 1.73 eV, is well under HSE06's, 3.99, but HSE06 can overstate the gaps of such compounds, so either may be the nearer.", "The magnetic cell is twice as large as the crystal's primitive cell. That folds the bands, so the next band can be the same one, brought from another wavevector.", "The remaining notes are on the crystal's structure and ground state.", "In its magnetic order, a distortion strains the crystal by up to 0.3% and shifts atoms by up to 0.03 Å, which is averaged out in the structure that is given."]}, "run_times": {"this_property": ["r²SCAN+rVV10 single point with band energies, 6 runs (100 atoms, 48 k-points, spin-polarised): from 3.2 min (bands at 21 k-points) to 12 min (bands at 160 k-points) on 16 vCPUs (AMD EPYC), summing to 50 min.", "BoltzTraP2, band interpolation and Boltzmann transport (100 atoms, 16 bands, 21 irreducible k-points): 3 s on 4 vCPUs (AMD EPYC).", "Together these used 13 vCPU-hours."]}}